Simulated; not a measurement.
{"formula": "Gd2SiAt2", "space_group": "P-3m1", "property": "electric field gradients and quadrupole couplings", "method": {"name": "r²SCAN+rVV10", "program": "dft", "known_error": "In our tests on 74 crystals, none a known magnet or with a U, 83 quadrupole couplings lay typically 10% from the measured ones, but small ones can be far off, and in four salts with nearly degenerate d orbitals Fe's Mössbauer splittings were mostly 1.6 to 3 times too large."}, "notes": ["The gradients are for atoms at rest. Vzz is the tensor's principal value of largest size. A coupling is the size of eQVzz/h, for the isotope's tabulated quadrupole moment Q (Stone, IAEA, INDC(NDS)-0833, 2021).", "Spin–orbit coupling is left out, which can move the gradients at and beside Gd and At. In our tests it moved some heavy elements' by next to nothing, and Bi's in Bi₂Se₃ by over half.", "The gradient at Gd is less sure than the known error says: in our tests on three metals, Gd's was 0.4 to 1.6 times the measured one.", "We haven't compared a gradient at At with measurement, so the known error doesn't cover it.", "The gradients are those of the magnetic state, whose order, uneven filling of the orbitals or slight distortion can give a site a gradient or an asymmetry that the structure's symmetry forbids. Where it makes a site's atoms differ, the largest is given. An NQR line leaves out the hyperfine field of that order, which would split it.", "The remaining notes are on the crystal's structure and ground state.", "Nearly all the compounds of At from which the hull is built are copies of like elements' compounds, so a missing competing phase is likelier than usual.", "Spin–orbit coupling, left out unless a result names it, is strong in At. In our r²SCAN tests it raised four astatides' formation energies by 0.2 eV per At atom, lowered KAtF₄'s by as much, and narrowed the astatides' gaps by up to 0.9 eV.", "With spin–orbit coupling a gap in r²SCAN+rVV10 is usually too narrow, so it needn't be nearer the real one than the gap without.", "r²SCAN+rVV10 can choose the wrong magnetic order, or give one to a crystal that really has none."], "caution": "Some of these results are doubtful; see the notes after them.", "values": {"sites": {"Gd": {"Vzz_1e21_V_per_m2": 0.134, "asymmetry": 0.83, "Vzz_axis": "at right angles to c", "isotope": "155Gd", "quadrupole_coupling_size_MHz": 4.11, "highest_NQR_line_MHz": 2.28}, "Si": {"Vzz_1e21_V_per_m2": -0.018, "asymmetry": 0.37}, "At": {"Vzz_1e21_V_per_m2": 10.0, "asymmetry": 0.01}}}, "structure": {"cell": {"a": 4.275, "c": 10.904}, "sites": [["Gd", "2d", "1/3", "2/3", 0.1434], ["Si", "1a", 0, 0, 0], ["At", "2d", "1/3", "2/3", 0.6614]], "relaxed_in": "r²SCAN+rVV10", "starting_structure": "a guess, made by putting other elements into another crystal's structure, with its cell estimated from like compounds, by learned potentials and a fit to DFT's volumes"}, "ground_state": {"method": "r²SCAN+rVV10", "program": "dft", "energy_above_hull_meV_per_atom": 0, "magnetic_order": "antiferromagnetic"}, "notes_on_the_results": {"notes": ["Where the asymmetry is near 1, Vzz's sign and axis say little.", "The remaining notes are on the crystal's structure and ground state.", "In r²SCAN+rVV10, a gap as narrow as this crystal's is often half the real one, or less."]}, "run_times": {"this_property": ["r²SCAN+rVV10 single point with electric field gradients (10 atoms, 288 k-points, spin-polarised): 40 s on 16 vCPUs (AMD EPYC)."]}}